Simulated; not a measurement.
{"formula": "Cu2CdSiTe2Se2", "space_group": "Fmm2", "property": "point defect", "of": {"defect": "N on Te's site"}, "method": {"name": "DD-RSH-CAM supercell at one k-point, with the atoms held where r²SCAN+rVV10 left them after a search in PBEsol, and corrected for its size", "program": "VASP 6.6.1, with our DFT code for the band gap and the permittivities, and pydefect 0.10.1 for the correction", "known_error": "Four deep acceptors' levels were 0.4 to 1.2 eV deeper than measured."}, "notes": ["Charges from +1 to −1 were calculated, in a supercell of 48 atoms whose images lie 11.0 Å apart. There, at one mean-value k-point, away from Γ, VASP relaxed seven defect structures with PBEsol, and then, with r²SCAN+rVV10, the best at each charge that the defect held. A relaxation stops, often at its first step in the second functional, once it is predicted to gain under 4 meV more in the first or 8 meV in the second, and that gain is counted. One that runs out of steps may have up to 50 meV left. The size correction (after Kumagai and Oba) uses a static permittivity of 11.5 to 12.5 by axis.", "Only the nearest neighbours are listed, so longer bonds may be left out.", "A shallow level's depth isn't the hybrid's own, since the model takes its mass and permittivity from the study in r²SCAN.", "The remaining notes are on the crystal's structure and ground state.", "r²SCAN+rVV10 puts Cu's and Ag's filled d levels too high, so such a compound's gap is typically 0.6 to 1.1 eV too narrow, and can close."], "caution": "Some of these results are doubtful; see the notes after them.", "structure": {"cell": {"a": 8.347, "b": 8.419, "c": 11.27}, "sites": [["Cu", "8b", 0.25, 0.25, 0], ["Cd", "4a", 0, 0, 0.2271], ["Si", "4a", 0, 0, 0.7296], ["Te", "8c", 0, 0.2308, 0.8715], ["Se", "8d", 0.2215, 0, 0.6047]], "relaxed_in": "r²SCAN+rVV10", "starting_structure": "a calculated one from the Open Quantum Materials Database"}, "values": {"host_band_gap_eV": 1.46, "stable_charges": [0, -1], "transition_levels": [{"charges": "0/-1", "above_valence_band_eV": 0.04, "below_conduction_band_eV": 1.41, "kind": "shallow acceptor"}]}, "ground_state": {"method": "r²SCAN+rVV10", "program": "our DFT code", "energy_above_hull_meV_per_atom": 32, "magnetic_order": "none"}, "notes_on_the_results": {"notes": ["VASP then ran DD-RSH-CAM on two of the defect's structures and on the perfect cell, with the atoms held. Those are the states that were stable in r²SCAN or might become so, and the hybrid hasn't tested any other charge. The valence-band top is the perfect cell's highest level, moved by r²SCAN's step from its k-point to the true top, and the gap of 1.5 eV is DD-RSH-CAM's by our DFT code. These values leave out spin–orbit coupling, which narrows the ground state's gap by 0.09 eV. DD-RSH-CAM's share of exact exchange falls from 100% at short range to 10% at long range, which is the inverse of the crystal's electronic permittivity, and is half way between at 0.4 Å. In our tests DD-RSH-CAM gives Cu₂O its measured gap, but makes those of CuCl, CuBr and CuI 0.5 to 0.8 eV too wide.", "As the Fermi level rises through the gap, the defect's charge goes from 0 to −1. (0/−1) is shallow: no deeper state of its hole was found, and a hydrogen-like model with a calculated band mass of 0.48 free-electron masses binds it by roughly 0.045 eV. No positive state was found to be stable in the gap.", "Counting from the valence-band top, the study from r²SCAN+rVV10's energies, in HSE06's gap of 1.2 eV, has (0/−1) shallow, about 0.045 eV from the valence-band top by a hydrogen-like model.", "At a charge of −1, it has 1 Si at 1.70 Å, 2 Cu at 1.96 Å and 1 Cd at 2.25 Å, where Te had 1 Si at 2.52 Å, 2 Cu at 2.55 Å and 1 Cd at 2.79 Å, and lies 0.4 Å off the site, and 2 Cu atoms have moved 0.8 Å towards the defect's site.", "In DD-RSH-CAM some of the charge is in a band at a charge of 0, so that state is left out.", "At a charge of −1, DD-RSH-CAM leaves a force of 1.1 eV/Å, net of any in the perfect cell, on an atom, so that state might gain up to some tenths of an eV by relaxing.", "These further numbers aren't settled. A state at a charge of 0 isn't counted, since some of the charge is in a band. If it is counted, then by DD-RSH-CAM's own states, at 0 and −1, (0/−1) lies 0.08 eV above the valence-band top. The energy of so spread a hole depends on the cell. At its one k-point, the perfect crystal's highest filled level lies 0.20 eV below the valence-band top, and the hole gains up to 0.18 eV by exchange with itself."]}, "run_times": {"this_property": ["Our DFT code, r²SCAN DFPT permittivity and Born charges with their ground state (8 atoms, 200 k-points, further k-points of its own for the field's response): 70 s on 16 vCPUs (AMD EPYC).", "Our DFT code, RPA@r²SCAN dielectric matrix at one q-point with its ground state (8 atoms, 4 k-points, 826 empty bands, 150 eV screening cutoff): 30 s on 16 vCPUs (AMD EPYC).", "Our DFT code, DD-RSH-CAM single point (8 atoms, 75 k-points): 50 s on 16 vCPUs (AMD EPYC).", "Our DFT code, DD-RSH-CAM's screened stand-in single point with band energies (8 atoms, 75 k-points, bands at 1 k-point): 92 s on 16 vCPUs (AMD EPYC).", "Our DFT code, r²SCAN single point, 2 runs (8 atoms): 12 s (4×4×4 k-mesh) and 23 s (200 k-points) on 4 vCPUs (AMD EPYC).", "Our DFT code, r²SCAN single point with band energies, 4 runs (8 atoms): from 16 s (5×5×5 k-mesh, bands at 4 k-points) to 46 s (128 k-points, bands at 110 k-points) on 4 vCPUs (AMD EPYC), summing to 99 s.", "Our DFT code, HSE06 single point with band energies (8 atoms, 75 k-points, bands at 1 k-point): 63 s on 16 vCPUs (AMD EPYC).", "Our DFT code, r²SCAN DFPT Γ-point phonons, permittivity and Born charges with their ground state (8 atoms, 200 k-points, further k-points of its own for the field's response): 97 s on 16 vCPUs (AMD EPYC).", "pydefect, finite-size charge corrections, 7 runs: 2 to 3 s each on 4 vCPUs (AMD EPYC), summing to 18 s.", "Its runs, timed or not, include those on the perfect crystal, and the semilocal search for the defect's structures."]}}